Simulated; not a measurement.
{"formula": "Ag2TiTeO6", "space_group": "R3", "property": "band gap under pressure", "method": {"name": "r²SCAN, from cells of slightly less and more volume with the shape and atoms relaxed, at 0 K", "program": "dft", "known_error": "In our tests of r²SCAN on nine mostly stiff crystals without moments, the gap's dE/d ln V was on average 1.0 eV from the measured one and its dE/dP 7 meV per GPa, though a soft crystal's error per GPa can be many times that."}, "notes": ["The slopes leave out spin–orbit coupling, which can change them.", "The remaining notes are on the crystal's structure and ground state.", "r²SCAN puts Cu's and Ag's filled d levels too high, so such a compound's gap is typically 0.8 to 1.5 eV too narrow, and can close."], "caution": "Some of these results are doubtful; see the notes after them.", "values": {"gap_slope_with_pressure_meV_per_GPa": -14.2, "gap_slope_with_log_volume_eV": 1.48, "least_direct_gap_slope_with_log_volume_eV": 1.57, "hydrostatic_bulk_modulus_GPa": 104}, "structure": {"cell": {"a": 5.242, "c": 16.59}, "sites": [["Ag", "3a", 0, 0, 0], ["Ag", "3a", 0, 0, 0.2819], ["Ti", "3a", 0, 0, 0.4804], ["Te", "3a", 0, 0, 0.7997], ["O", "9b", 0.0032, 0.3928, 0.0721], ["O", "9b", 0.0588, 0.7121, 0.5368]], "relaxed_in": "r²SCAN", "starting_structure": "a calculated one, made by putting other elements into a structure from the Materials Project or the Crystallography Open Database and relaxing it with the learned potential PET-OMat"}, "ground_state": {"method": "r²SCAN", "program": "dft", "energy_above_hull_meV_per_atom": 0, "band_gap_eV": 1.31, "band_gap_with_spin_orbit_eV": 1.27, "magnetic_order": "none"}, "notes_on_the_results": {"notes": ["With 2% less and more volume (steps of 0.02 in ln V), and the shape and atoms relaxed, the pressure changes by +2.20 and −1.96 GPa, which is a bulk modulus of 104 GPa. Each 1% of volume changes a by 0.19% and c by 0.63%.", "The r²SCAN gap changes by −30 meV when squeezed and by +29 meV when stretched, so dE/d ln V is 1.48 eV and dE/dP is −14.2 meV per GPa.", "The least direct gap changes by −31 meV when squeezed and by +31 meV when stretched, so its dE/d ln V is 1.57 eV and its dE/dP is −15.0 meV per GPa.", "Its elastic constants didn't settle whether the structure is mechanically stable, and these results are for it with its symmetry kept."]}, "run_times": {"this_property": ["r²SCAN relaxation in a fixed cell, 5 runs (10 atoms, 320 k-points): from 11 s (2 steps) to 19 s (5 steps) on 16 vCPUs (AMD EPYC), summing to 78 s.", "r²SCAN single point with band energies, 3 runs (10 atoms, 81 k-points, bands at 52 k-points): 11 to 12 s each on 4 vCPUs (AMD EPYC), summing to 35 s.", "Together these used 23 vCPU-minutes."]}}